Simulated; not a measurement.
{"formula": "Y2MoO6", "space_group": "C2/c", "property": "vacancy", "of": {"defect": "O vacancy", "site": ["O", "8f", 0.0722, 0.2356, 0.5835], "charge": 0}, "method": {"name": "r²SCAN supercell, relaxed in a fixed cell", "program": "dft", "known_error": "In 25 pure metals the vacancy's energy was 0.3 eV from the measured one on average and up to 1.1 eV off, and O's in twelve oxides 0.8 eV and up to 1.9; no alloy or metallic compound was checked, and of magnetic compounds only two oxides, whose O vacancies were 0.3 and 0.9 eV too high."}, "notes": ["It is in a supercell of 108 atoms that repeats every 11.0 Å.", "In the compound the chemical potential of O is at most its element's, and wherever it is lower, the vacancy costs less by as much.", "Only the neutral defect was calculated, though in a crystal with a gap a charged one may cost less.", "An element's sites are numbered in the order in which the structure lists them.", "The remaining notes are on the crystal's structure and ground state.", "The gap in r²SCAN is typically 20 to 30% too narrow, by our tests."], "values": {"formation_energy_with_its_atom_put_in_its_element_eV": 4.59, "the_same_with_no_atom_moved_eV": 6.17, "element_as": "O₂ molecules", "change_of_net_moment_muB": 2.0}, "structure": {"cell": {"a": 16.382, "b": 11.033, "c": 5.353, "beta": 108.42}, "sites": [["Y", "4e", 0, 0.1076, 0.25], ["Y", "4e", 0, 0.6359, 0.25], ["Y", "8f", 0.1679, 0.1162, 0.8788], ["Mo", "8f", 0.1544, 0.3594, 0.4398], ["O", "8f", 0.0722, 0.2356, 0.5835], ["O", "8f", 0.08, 0.4683, 0.4872], ["O", "8f", 0.0917, 0.0187, 0.0784], ["O", "8f", 0.1061, 0.2799, 0.1339], ["O", "8f", 0.2279, 0.2963, 0.7411], ["O", "8f", 0.2354, 0.448, 0.3642]], "relaxed_in": "r²SCAN", "starting_structure": "a measured one from the Crystallography Open Database"}, "ground_state": {"method": "r²SCAN", "program": "dft", "energy_above_hull_meV_per_atom": 0, "magnetic_order": "none"}, "notes_on_the_results": {"notes": ["Of the sites that DFT relaxed, the cheapest is O1.", "Relaxing moves the nearest atoms: 3 Y by 0.16 to 0.34 Å outwards; 1 Mo by 0.14 Å outwards; 2 O by 0.13 to 0.57 Å inwards. The only distance that shortens by 0.4 Å or more, to under 3.6 Å, is O–O, from 4.07 to 3.53 Å.", "The largest moments of single atoms, up to 0.4 μB, are on 1 Mo at 5.3 Å and 1 Mo at 6.0 Å from the empty site. No start put an electron on a chosen atom, so other placements may be lower. The crystal's gap in r²SCAN is 2.39 eV, and the vacancy leaves 2.0 electrons in it, about 2.1 eV above the valence band. In so small a cell, the vacancy's energy can lie 0.5 eV from a lone one's.", "A learned potential (PET-OMat) gave DFT its first guesses. It also pushed the atoms around this vacancy to look for other minima, and the lowest that it reached in that way led DFT to the same energy as another starting structure. From the undistorted crystal, DFT reached the same energy. Also relaxed: O3, 0.01 eV higher (its largest move is Y's 0.30 Å and its highest filled level lies about 2.1 eV above the valence band); O5, 0.20 eV higher (its largest move is O's 0.20 Å and its highest filled level lies about 2.0 eV above the valence band); O4, 0.49 eV higher (its largest move is Mo's 0.20 Å and its highest filled level lies about 1.9 eV above the valence band); O2 from the undistorted crystal, 0.54 eV higher; O2 from its first guess, 0.85 eV higher; O6 from the undistorted crystal, 1.04 eV higher."]}, "run_times": {"this_property": ["The learned potential PET-OMat, relaxations of a supercell with a vacancy (107 atoms, 6 defect positions): 4.2 min on 16 vCPUs (Intel Xeon).", "r²SCAN relaxation in a fixed cell, 19 runs (4 k-points): from 35 s (108 atoms, 5 steps) to 4.0 min (107 atoms, spin-polarised, 15 steps) on 16 vCPUs (AMD EPYC), summing to 35 min.", "r²SCAN single point, 38 runs: from 12 s (36 atoms, 48 k-points) to 3.6 min (107 atoms, 16 k-points, spin-polarised) on 16 vCPUs (AMD EPYC), summing to 44 min.", "r²SCAN single point (36 atoms, 12 k-points): 25 s on 4 vCPUs (Intel Xeon Platinum 8175M).", "Together these used 22 vCPU-hours.", "Its runs, timed or not, include those on the perfect crystal, but not any shared ones behind its element's energy."]}}